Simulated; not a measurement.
{"formula": "Cr2TaS6", "space_group": "C2/m", "property": "band gap", "method": {"name": "HSE06, without phonons or spin–orbit coupling", "program": "dft", "known_error": "In our tests HSE06 left no gap in two magnets that are measured to have one of about 1 eV or more."}, "notes": ["The calculation keeps the crystal's symmetry, so it could miss a gap that needs orbitals or charges to order, or atoms to pair.", "The remaining notes are on the crystal's structure and ground state.", "Without a U, r²SCAN+rVV10 can turn an insulating sulfide or selenide with moments into a metal, as r²SCAN did GaV₄S₈ in our tests, though most such metals had no gap in HSE06 either.", "r²SCAN+rVV10 can give a metal moments that are too large, or that the real one lacks, and can choose the wrong order."], "caution": "The crystal's structure or ground state is in some doubt; see the notes after the results.", "values": {"band_gap_eV": 0.0}, "structure": {"cell": {"a": 15.194, "b": 3.398, "c": 7.056, "beta": 109.12}, "sites": [["Cr", "4i", 0.3298, 0, 0.6565], ["Ta", "2a", 0, 0, 0], ["S", "4i", 0.1682, 0, 0.1008], ["S", "4i", 0.1689, 0, 0.5736], ["S", "4i", 0.4982, 0, 0.7496]], "relaxed_in": "r²SCAN+rVV10", "starting_structure": "a calculated one from the Alexandria database"}, "ground_state": {"method": "r²SCAN+rVV10", "program": "dft", "energy_above_hull_meV_per_atom": 64, "band_gap_eV": 0.0, "band_gap_with_spin_orbit_eV": 0.0, "magnetic_order": "antiferromagnetic"}, "notes_on_the_results": {"notes": ["The remaining notes are on the crystal's structure and ground state.", "Against the structure on which the magnetic orders were first compared, the lowest one's relaxation strains the crystal by up to 2.6% and shifts atoms by up to 0.10 Å."]}, "run_times": {"this_property": ["HSE06 single point with band energies (18 atoms, 54 k-points, bands at 8 k-points, spin-polarised): 15 min on 16 vCPUs (AMD EPYC).", "HSE06 single point with band energies (18 atoms, 54 k-points, bands at 8 k-points, spin-polarised): 6.1 min on 32 vCPUs (AMD EPYC).", "PBEsol+U single point, 6 runs (18 atoms, 12 k-points, spin-polarised): 9 to 17 s each on 4 vCPUs (AMD EPYC), summing to 79 s.", "PBEsol+U search for the lowest filling of the orbitals (18 atoms, 12 k-points, spin-polarised, light settings): 11 s on 4 vCPUs (AMD EPYC).", "Together these used 7.3 vCPU-hours."]}}